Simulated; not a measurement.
{"formula": "Cs3SrPu2Br9", "space_group": "P-3m1", "property": "relaxed structure and formation energy", "method": {"name": "r²SCAN+rVV10", "program": "dft", "known_error": "On compounds of Pa to Cm in our tests, with or without rVV10, it missed over 50 measured formation enthalpies by 0.07 to 0.08 eV per atom and 147 volumes by 2.2% on average."}, "notes": ["A learned potential took the relaxation's first steps, and DFT finished it. No distortion of lower symmetry was looked for, except any that an order of spins or orbitals brings, so the crystal may be unstable against one.", "The hull is built from a list of measured and predicted phases of these elements, in the same method. Most of those were relaxed by a learned potential and then loosely by DFT, which in a few left the potential's cell as it was.", "In our tests the cohesive energies of Th to Cm missed by up to 1 eV per atom.", "The density takes Pu's mass number as 244.", "A label such as Cs1 counts that element's sites, in the structure's order.", "Our list of phases has no other structure of this formula, so none was compared.", "A partly filled 5f shell has several states in r²SCAN, and a calculation can end in one that is up to 0.1 eV per atom above the lowest, with another gap and another ranking of the magnetic orders. In our tests, r²SCAN's volumes for metals with moments on plutonium ran from 6% too small to 10% too large. In our tests, r²SCAN put plutonium's dihalides, Pu₂Cl₅ and Pu₂Br₅ 50 to 150 meV per atom below mixtures of the metal and the trihalide. That is doubtful, since a study of the phase diagram of Pu and PuCl₃ found no lower chloride (Los Alamos report LADC-5728).", "The moments on plutonium are the spins alone, without the orbital moment, which opposes the spin and is usually as large or larger. The real moments on plutonium, and their order, may be quite different, and in many such metals they vanish. With five 5f electrons plutonium's real moment is about 1 μB at most, and with six it is zero, so a larger spin here doesn't mean a larger real moment.", "Plutonium has no stable isotope, so this crystal is radioactive.", "Without a U, r²SCAN+rVV10 can turn an insulating oxide or halide with moments into a metal.", "r²SCAN+rVV10 can give a metal moments that are too large, or that the real one lacks, and can choose the wrong order."], "caution": "Some of these results are doubtful; see the notes after them.", "values": {"formation_energy_eV_per_atom": -2.0, "energy_above_hull_meV_per_atom": 48, "cohesive_energy_eV_per_atom": 3.67, "band_gap_eV": 0.0, "states_at_fermi_level_per_eV_per_atom": 0.04, "unenhanced_sommerfeld_coefficient_mJ_per_K2_per_mol_of_atoms": 0.09, "density_g_per_cm3": 4.61, "volume_Å3_per_atom": 40.71, "magnetic_order": "ferromagnetic", "kind_of_order_is_decided_in_this_method": false, "net_moment_μB_per_formula_unit": 12.0, "formation_energy_with_spin_orbit_eV_per_atom": -1.953, "band_gap_with_spin_orbit_eV": 0.0, "states_at_fermi_level_with_spin_orbit_per_eV_per_atom": null, "dimensions_of_bonding": 3, "is_polar": false, "nearest_neighbours_Å": {"Pu–Br": 2.93, "Sr–Br": 2.95, "Cs–Br": 4.12}, "neighbours": {"Cs1": "12 Br (6 at 4.13 and 6 at 4.17 Å) [CsBr₁₂ cuboctahedron]", "Cs2": "12 Br (3 at 4.12, 6 at 4.17 and 3 at 4.21 Å) [CsBr₁₂ cuboctahedron]", "Sr": "6 Br at 2.95 Å [SrBr₆ octahedron]", "Pu": "6 Br (3 at 2.93 and 3 at 2.94 Å) [PuBr₆ octahedron]", "Br1": "2 Pu at 2.93 Å (180° apart) and 4 Cs (2 at 4.12 and 2 at 4.17 Å)", "Br2": "1 Pu at 2.94 Å, 1 Sr at 2.95 Å and 4 Cs (1 at 4.13, 2 at 4.17 and 1 at 4.21 Å)"}, "lowest_mixture_of_other_formulas": [{"formula": "Cs4Pu6Br19", "space_group": "I23", "share_of_atoms": 0.516, "formation_energy_eV_per_atom": -1.986, "structure_is_from": "Alexandria"}, {"formula": "CsSr2Br5", "space_group": "P2_1/c", "share_of_atoms": 0.267, "formation_energy_eV_per_atom": -2.363, "structure_is_by_analogy": true}, {"formula": "CsBr", "space_group": "Pm-3m", "share_of_atoms": 0.191, "formation_energy_eV_per_atom": -2.06, "structure_is_from": "the Materials Project"}, {"formula": "Pu", "share_of_atoms": 0.027}], "energy_above_that_mixture_meV_per_atom": 48}, "structure": {"cell": {"a": 8.334, "c": 10.153}, "sites": [["Cs", "1a", 0, 0, 0], ["Cs", "2d", "1/3", "2/3", 0.329], ["Sr", "1b", 0, 0, 0.5], ["Pu", "2d", "1/3", "2/3", 0.8347], ["Br", "3e", 0.5, 0, 0], ["Br", "6i", 0.1664, 0.8336, 0.6692]], "relaxed_in": "r²SCAN+rVV10", "before_relaxation": {"source": "a calculated one from the Alexandria database", "space_group": "P-3m1", "cell": {"a": 8.416, "c": 10.313}, "sites": [["Cs", "1a", 0, 0, 0], ["Cs", "2d", "1/3", "2/3", 0.3309], ["Sr", "1b", 0, 0, 0.5], ["Pu", "2d", "1/3", "2/3", 0.8378], ["Br", "3e", 0.5, 0, 0], ["Br", "6i", 0.1679, 0.8321, 0.6698]]}}, "notes_on_the_results": {"notes": ["The values with spin–orbit coupling rest on a further run, with no atom moved and the spins started along c. All the others leave it out. With Pa to Cm we haven't tested the coupling's effect on the formation energy against measurement, and it can differ much between functionals and between programs. The states vary steeply with energy near the Fermi level, so their average can be far from the density at that level itself.", "The states at the Fermi level are averaged over about 0.1 eV. Its bands overlap so little that this average may be what gives it most of them, so they and the Sommerfeld coefficient are only rough.", "Through its 6 Br, Sr shares corners with 6 Pu. Through its 6 Br, Pu shares corners with 3 Sr and 3 Pu (Pu–Br–Pu 180°). That count leaves out Cs.", "The formation energy is relative to bcc Cs, fcc Sr (ferromagnetic in r²SCAN+rVV10, unlike the real metal; the moments lower that metal by about 8 meV per Sr atom), distorted δ-Pu (not its usual form, antiferromagnetic in r²SCAN+rVV10, unlike the real metal) and solid Br₂.", "The magnetic order is undecided, since the lowest states are too close to rank with confidence.", "Any gap is under 0.05 eV, as the valence and conduction bands touch or nearly do. They are at most 0.03 eV apart. DFT can miss strong correlation in the 5f bands of plutonium, so the real states at the Fermi level may be quite different.", "With spin–orbit coupling it has no gap, as the valence and conduction bands, of both spins together, touch."]}, "run_times": {"relaxation_and_ground_state": ["The learned potential PET-OMat, first guess at the structure, which DFT may not use (15 atoms): 11 s on 4 vCPUs (AMD EPYC).", "r²SCAN+rVV10 single point (15 atoms, 18 k-points, spin-polarised): 89 s on 4 vCPUs (Intel Xeon).", "r²SCAN+rVV10 single point, 9 runs (spin-polarised, light settings): from 24 s (15 atoms, 4×4×4 k-mesh) to 3.6 min (30 atoms, 32 k-points) on 16 vCPUs, summing to 14 min.", "r²SCAN+rVV10 relaxation, 3 runs (spin-polarised): from 74 s (30 atoms, 72 k-points, 2 steps) to 5.2 min (15 atoms, 100 k-points, 8 steps) on 16 vCPUs, summing to 8.5 min.", "r²SCAN+rVV10 single point with band energies, 4 runs (15 atoms, 144 k-points, spin-polarised): from 65 s (bands at 4 k-points) to 1.8 min (bands at 16 k-points) on 16 vCPUs (Intel Xeon), summing to 6.1 min.", "r²SCAN+rVV10 single point with density of states (15 atoms, 36 k-points, 288-point k-mesh for the density of states, spin-polarised): 53 s on 16 vCPUs (Intel Xeon).", "r²SCAN+rVV10+SOC single point with density of states (15 atoms, 36 k-points, 288-point k-mesh for the density of states): 6.6 min on 16 vCPUs (Intel Xeon).", "r²SCAN+rVV10+SOC single point with band energies (15 atoms, 36 k-points, bands at 14 k-points): 4.8 min on 16 vCPUs (Intel Xeon).", "Together these used 11 vCPU-hours."]}}